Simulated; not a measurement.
{"formula": "Ca3Y3MnS8", "space_group": "R-3m", "property": "relaxed structure and formation energy", "method": {"name": "r²SCAN", "program": "dft", "known_error": "On magnetic metals in our tests, it missed measured formation enthalpies by 0.08 eV per atom and volumes by 2% on average. Its competing phases and elements may have used any of our builds. Put on one zero, their energies agreed within 0.13 meV per atom in nine of ten, but about one magnetic run in fifty ended in another state."}, "notes": ["A learned potential took the relaxation's first steps, and DFT finished it. No distortion of lower symmetry was looked for, except any that an order of spins or orbitals brings, so the crystal may be unstable against one.", "The hull is built from a list of measured and predicted phases of these elements, in the same method. Most of those were relaxed by a learned potential and then loosely by DFT, which in a few left the potential's cell as it was.", "In our tests the cohesive energies of 22 transition metals missed by 0.4 eV per atom on average, and a compound carries its elements' errors in proportion.", "The states at the Fermi level are averaged over about 0.1 eV.", "A label such as S1 counts that element's sites, in the structure's order.", "Our list of phases has no other structure of this formula, so none was compared.", "Without a U, r²SCAN can turn an insulating sulfide or selenide with moments into a metal, as r²SCAN did GaV₄S₈ in our tests, though most such metals had no gap in HSE06 either.", "r²SCAN can give a metal moments that are too large, or that the real one lacks, and can choose the wrong order."], "caution": "Some of these results are doubtful; see the notes after them.", "values": {"formation_energy_eV_per_atom": -2.21, "energy_above_hull_meV_per_atom": 53, "cohesive_energy_eV_per_atom": 5.24, "band_gap_eV": 0.0, "states_at_fermi_level_per_eV_per_atom": 0.2, "unenhanced_sommerfeld_coefficient_mJ_per_K2_per_mol_of_atoms": 0.46, "density_g_per_cm3": 3.36, "volume_Å3_per_atom": 22.98, "magnetic_order": "antiferromagnetic", "kind_of_order_is_decided_in_this_method": false, "net_moment_μB_per_formula_unit": 0.0, "dimensions_of_bonding": 3, "is_polar": false, "nearest_neighbours_Å": {"Mn–S": 2.66, "Y–S": 2.75, "Ca–S": 2.81}, "neighbours": {"Ca": "6 S (2 at 2.81 and 4 at 2.83 Å) [CaS₆ octahedron, angles 84 to 96°]", "Y": "6 S (4 at 2.75 and 2 at 2.76 Å) [YS₆ octahedron, angles 86 to 94°]", "Mn": "6 S at 2.66 Å [MnS₆ octahedron]", "S1": "3 Y at 2.76 Å and 3 Ca at 2.81 Å", "S2": "1 Mn at 2.66 Å, 2 Y at 2.75 Å and 2 Ca at 2.83 Å"}, "shortest_distances_of_other_pairs_Å": {"Ca–Ca": 3.91, "Y–Y": 3.91, "Y–Mn": 3.91, "Ca–Y": 3.96, "Ca–Mn": 3.96}, "lowest_mixture_of_other_formulas": [{"formula": "CaY2S4", "space_group": "Pnma", "share_of_atoms": 0.7, "formation_energy_eV_per_atom": -2.424, "structure_is_from": "the Materials Project"}, {"formula": "CaS", "space_group": "Fm-3m", "share_of_atoms": 0.2, "formation_energy_eV_per_atom": -2.461, "structure_is_from": "the Materials Project"}, {"formula": "MnS", "space_group": "F-43m", "share_of_atoms": 0.067, "formation_energy_eV_per_atom": -1.12, "structure_is_from": "the Materials Project"}, {"formula": "Mn", "share_of_atoms": 0.033}], "energy_above_that_mixture_meV_per_atom": 53}, "structure": {"cell": {"a": 7.824, "c": 19.51}, "sites": [["Ca", "9d", 0.5, 0, 0.5], ["Y", "9e", 0.5, 0, 0], ["Mn", "3a", 0, 0, 0], ["S", "6c", 0, 0, 0.252], ["S", "18h", 0.1617, 0.8383, 0.0774]], "relaxed_in": "r²SCAN", "before_relaxation": {"source": "a calculated one from the Alexandria database", "space_group": "R-3m", "cell": {"a": 7.837, "c": 19.602}, "sites": [["Ca", "9d", 0.5, 0, 0.5], ["Y", "9e", 0.5, 0, 0], ["Mn", "3a", 0, 0, 0], ["S", "6c", 0, 0, 0.2519], ["S", "18h", 0.1614, 0.8386, 0.0772]]}}, "notes_on_the_results": {"notes": ["Through its 6 S, Ca shares edges with 4 Ca, 4 Y and 2 Mn, and corners with 6 Y. Through its 6 S, Y shares edges with 4 Ca, 4 Y and 2 Mn, and corners with 6 Ca. Through its 6 S, Mn shares edges with 6 Ca and 6 Y.", "The formation energy is relative to fcc Ca, hcp Y (ferromagnetic in r²SCAN, unlike the real metal; the moments lower that metal by about 40 meV per Y atom), antiferromagnetic δ-Mn (lower in r²SCAN than its usual form) and orthorhombic S₈.", "The MnS in the mixture lies 45 meV per atom below its usual form, which is in space group Fm-3m (COD 9008675).", "The magnetic order is undecided, since the lowest states are too close to rank with confidence.", "Its Fermi level lies about 0.5 eV above a gap of about 0.8 eV, with 2 electrons between them for every 30 atoms."]}, "run_times": {"relaxation_and_ground_state": ["The learned potential PET-OMat, first guess at the structure, which DFT may not use (15 atoms): 11 s on 4 vCPUs (AMD EPYC).", "r²SCAN single point, 2 runs (15 atoms, spin-polarised): 17 s (3×3×3 k-mesh) and 26 s (4×4×4 k-mesh, light settings) on 4 vCPUs (Intel Xeon).", "r²SCAN single point, 13 runs (spin-polarised): from 8 s (30 atoms, 32 k-points, light settings) to 59 s (30 atoms, 200 k-points) on 16 vCPUs, summing to 3.7 min.", "r²SCAN relaxation (15 atoms, 5×5×5 k-mesh, spin-polarised, 5 steps): 16 s on 16 vCPUs (AMD EPYC).", "r²SCAN single point with band energies (30 atoms, 200 k-points, bands at 56 k-points, spin-polarised): 71 s on 16 vCPUs (Intel Xeon).", "Together these used 85 vCPU-minutes."]}}